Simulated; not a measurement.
{"formula": "CuZnSn", "space_group": "F-43m", "property": "Mössbauer parameters", "of": {"nucleus": "119Sn"}, "method": {"name": "r²SCAN", "program": "dft", "known_error": "In our tests its isomer shifts missed 27 measured ones by 0.12 mm/s on average, and its splittings were typically a quarter off, and too large for tin(II)."}, "notes": ["The parameters are for atoms at rest. Velocities are for the γ ray of 23.87 keV.", "The isomer shift is against CaSnO₃ or SnO₂, from the density at the nucleus by a straight line that is fitted to the measured shifts of 27 sites. How well it ranks similar crystals hasn't been tested.", "The values leave out spin–orbit coupling.", "The remaining notes are on the crystal's structure and ground state.", "r²SCAN puts grey tin, the reference for Sn, about 0.1 eV per atom too far below white tin, the metal (against the real difference in Mehl et al., arXiv:2010.07168). So a metal's formation energy can be about 0.1 eV too high for each Sn atom, as our fit to measured intermetallics also finds, with a wide scatter. That changes its energy above the hull only where elemental Sn is a competing phase."], "values": {"sites": {"Sn": {"isomer_shift_mm_per_s": 1.91, "quadrupole_splitting_mm_per_s": 0}}}, "structure": {"cell": {"a": 6}, "sites": [["Cu", "4a", 0, 0, 0], ["Zn", "4c", 0.25, 0.25, 0.25], ["Sn", "4d", 0.75, 0.75, 0.75]], "relaxed_in": "r²SCAN", "starting_structure": "a calculated one from the Open Quantum Materials Database"}, "ground_state": {"method": "r²SCAN", "program": "dft", "energy_above_hull_meV_per_atom": 69, "magnetic_order": "none"}, "notes_on_the_results": {"notes": ["By Löwdin's projections, Sn's valence shell holds 1.67 s and 3.42 p electrons. These counts move charge from anions to cations, so they compare only between sites with like neighbours, and to about 0.03 electron. In a few test crystals an s electron was worth about +3.6 mm/s of shift, and a p electron −0.4."]}, "run_times": {"this_property": ["r²SCAN single point with electric field gradients, 2 runs (3 atoms): 13 s (19×19×19 k-mesh) and 26 s (26×26×26 k-mesh) on 4 vCPUs (AMD EPYC).", "r²SCAN single point (3 atoms, 16×16×16 k-mesh): 11 s on 4 vCPUs (AMD EPYC).", "Together these used 3.3 vCPU-minutes."]}}